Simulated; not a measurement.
{"formula": "SrCaMnNbO6", "space_group": "I-4m2", "property": "Bader charges", "method": {"name": "r²SCAN+U (U = 1.7 eV on Mn), with Bader's analysis of the density", "program": "our DFT code", "known_error": "In our tests on over 100 crystals, our DFT code's and VASP's mean charges of an element differed by 0.01 e in the median, and by about 0.3 e at most, in perchlorates, where our DFT code's match a calculation with all the electrons."}, "notes": ["Sites are numbered by element in the order of the structure's list, and are given only where an element's atoms differ by 0.05 e or more.", "A Bader charge is not an oxidation state: in a salt it's usually smaller, and in an alloy it also counts how the atoms share the space.", "Our own script averages the atoms' charges, and gives any maximum of the density on a bond between two like atoms of a non-metal or metalloid to those atoms.", "The remaining notes are on the crystal's structure and ground state.", "In our tests on oxides, the gap in r²SCAN with a U missed measured ones by 0.5 eV on average, and was about as often too wide as too narrow.", "r²SCAN+U can choose the wrong magnetic order, or give one to a crystal that really has none.", "With a U, an order of the d orbitals can distort a crystal far more than it really does."], "values": {"mean_charges_e": {"Sr": 1.64, "Ca": 1.66, "Mn": 1.88, "Nb": 2.84, "O": -1.34}, "charges_of_unlike_sites_e": {"O1": -1.37, "O2": -1.32}, "mean_basin_volumes_Å3": {"Sr": 15.9, "Ca": 12.9, "Mn": 7.3, "Nb": 8.5, "O": 13.1}}, "structure": {"cell": {"a": 5.473, "c": 8.236}, "sites": [["Sr", "2a", 0, 0, 0], ["Ca", "2b", 0, 0, 0.5], ["Mn", "2c", 0, 0.5, 0.25], ["Nb", "2d", 0, 0.5, 0.75], ["O", "4f", 0, 0.5, 0.512], ["O", "8h", 0.2457, 0.7457, 0.25]], "relaxed_in": "r²SCAN+U (U = 1.7 eV on Mn)", "starting_structure": "a calculated one from the Materials Project"}, "ground_state": {"method": "r²SCAN+U", "program": "our DFT code", "energy_above_hull_meV_per_atom": 60, "magnetic_order": "antiferromagnetic"}, "notes_on_the_results": {"notes": ["The remaining notes are on the crystal's structure and ground state.", "The crystal's relaxation began in space group F-43m with 10 atoms in the primitive cell, and didn't keep that symmetry.", "Another structure of this formula, one from the Materials Project in space group Cm, lies 41 meV per atom below the crystal."]}, "run_times": {"this_property": ["Our DFT code, r²SCAN+U single point with Bader charges (20 atoms, 216 k-points, spin-polarised): 50 s on 16 vCPUs (AMD EPYC)."]}}